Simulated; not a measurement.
{"formula": "SnSiTe3", "space_group": "C2/m", "property": "spin–orbit splittings at the band edges", "method": {"name": "r²SCAN with spin–orbit coupling", "program": "dft", "known_error": "In our tests on 11 semiconductors with no atom heavier than tellurium, r²SCAN's split-off energies were typically 5% under the measured ones (in Carrier and Wei, arXiv:cond-mat/0403409), while its gaps are usually too narrow, and its spin splittings have had only one test against measurement (Sakano et al., arXiv:1205.3005)."}, "notes": ["The bands, and so the gap, were made self-consistent with spin–orbit coupling, with no atom moved.", "The crystal has an inversion, which with time reversal keeps every level twofold, so no band's spins are split.", "Coordinates of k are in the reciprocal axes of the conventional cell."], "caution": "The crystal's structure or ground state is in some doubt; see the notes after the results.", "values": {"r²SCAN_gap_without_the_coupling_eV": 0.1, "r²SCAN_gap_with_the_coupling_eV": 0.09, "valence_top_at": "near k = (0, 0.17, 0.5)", "conduction_bottom_at": "zone-boundary point k = (0, 0, 0.5)", "valence_spin_splitting_meV": 0, "valence_spin_splitting_coefficient_α_eV_Å": 0, "conduction_spin_splitting_meV": 0, "conduction_spin_splitting_coefficient_α_eV_Å": 0}, "structure": {"cell": {"a": 21.13, "b": 4.124, "c": 7.802, "beta": 96.01}, "sites": [["Sn", "4i", 0.2427, 0, 0.2176], ["Si", "4i", 0.4249, 0, 0.4742], ["Te", "4i", 0.1515, 0, 0.5551], ["Te", "4i", 0.3381, 0, 0.9496], ["Te", "4i", 0.4977, 0, 0.7503]], "relaxed_in": "r²SCAN+rVV10", "starting_structure": "a calculated one from the Alexandria database"}, "ground_state": {"method": "r²SCAN+rVV10", "program": "dft", "energy_above_hull_meV_per_atom": 92, "magnetic_order": "none"}, "notes_on_the_results": {"notes": ["Without the coupling, neither edge is a threefold level that lies clear of the other bands, so no split-off energy is given.", "The remaining notes are on the crystal's structure and ground state.", "The crystal lies 92 meV per atom above another structure of this formula, one from OQMD in space group P-31m.", "In r²SCAN+rVV10, a gap as narrow as this crystal's is often half the real one, or less."]}, "run_times": {"this_property": ["r²SCAN single point, 2 runs (10 atoms): 8 s (36 k-points) and 16 s (135 k-points) on 4 vCPUs (AMD EPYC).", "r²SCAN single point with band energies (10 atoms, 80 k-points, bands at 134 k-points): 14 s on 16 vCPUs (AMD EPYC).", "r²SCAN single point with band energies (10 atoms, 80 k-points, bands at 19 k-points): 17 s on 4 vCPUs (AMD EPYC).", "r²SCAN+SOC single point with band energies (10 atoms, 60 k-points, with a search for the band edges over many further k-points): 10 s on 16 vCPUs (AMD EPYC).", "Together these used 9.1 vCPU-minutes."]}}